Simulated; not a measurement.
{"formula": "V5SiB2", "space_group": "I4/mcm", "property": "surface energy and work function", "of": {"face": "(1 0 1)", "terminations": ["V, with Si at 0.29 Å beneath it as cut", "B, with V at 0.42 Å and V at 0.58 Å beneath it as cut"]}, "method": {"name": "r²SCAN on a slab", "program": "dft", "known_error": "In our r²SCAN tests, work functions were 0.2 eV too low on average and up to 0.7 (37 faces of 16 crystals), and five elements' mean surface energies within 21% of measurement; compounds' are untested."}, "notes": ["The surface stress is rough: in our test on one face of a metal, it went from 0.8 to 1.9 N/m with the mesh and the thickness.", "The slab's two sides differ, so its energy and stress are their means, and any pair of numbers is in the order of the terminations.", "The slab is bare and stoichiometric. A learned potential (PET-OMat) chose its cut and starting positions, from which r²SCAN relaxed it, with its middle held. A reconstruction may have been missed, and no other thickness was tried."], "structure": {"cell": {"a": 5.754, "c": 10.697}, "sites": [["V", "4c", 0, 0, 0], ["V", "16l", 0.1696, 0.6696, 0.1372], ["Si", "4a", 0, 0, 0.25], ["B", "8h", 0.3847, 0.8847, 0]], "relaxed_in": "r²SCAN", "starting_structure": "a measured one from the Crystallography Open Database", "slab": {"atoms": 48, "thickness_A": 15.2, "surface_cell": {"a": 5.75, "b": 6.72, "gamma": 115.3}}}, "values": {"mean_surface_energy_J_per_m2": 3.57, "work_function_eV": [3.78, 4.38], "mean_tensile_surface_stress_averaged_over_directions_N_per_m": 2.5, "outer_atoms_move_out_from_slab_middle_A": [{"V": -0.16}, {"B": -0.13}]}, "ground_state": {"method": "r²SCAN", "program": "dft", "energy_above_hull_meV_per_atom": 0, "magnetic_order": "none"}, "notes_on_the_results": {"notes": ["The cut breaks 42.9 V–V (2.59 to 3.10 Å), 20.0 V–B (2.22 to 2.31 Å) and 14.3 V–Si (2.45 to 2.67 Å) bonds per nm², for the two new faces together.", "Another cut of this face gives 3.6 J/m², as the mean of its two sides.", "Another cut of this face gives 3.74 J/m²."]}, "run_times": {"this_property": ["The learned potential PET-OMat, first guess at the structure, which DFT may not use (16 atoms): 14 s on 4 vCPUs (Intel Xeon).", "The learned potential PET-OMat, screening and relaxations of candidate slabs, 3 runs (at most 112 atoms): from 79 s (1 face) to 2.6 min (13 faces) on 16 vCPUs (AMD EPYC), summing to 5.4 min.", "r²SCAN relaxation in a fixed cell (32 atoms, 49 k-points, cell with vacuum, 5 steps): 35 s on 16 vCPUs (AMD EPYC).", "r²SCAN relaxation in a fixed cell (32 atoms, 49 k-points, cell with vacuum, 4 steps): 57 s on 4 vCPUs (Intel Xeon 6975P-C).", "r²SCAN single point, 3 runs: from 53 s (32 atoms, 100 k-points, cell with vacuum) to 81 s (16 atoms, 1,300 k-points) on 4 vCPUs, summing to 3.5 min.", "r²SCAN relaxation in a fixed cell, 5 runs (cell with vacuum): from 45 s (48 atoms, 36 k-points, 5 steps) to 6.2 min (96 atoms, 21 k-points, 8 steps) on 16 vCPUs, summing to 14 min.", "r²SCAN single point, 10 runs: from 23 s (16 atoms, 1,296 k-points) to 8.7 min (96 atoms, 50 k-points, cell with vacuum) on 16 vCPUs, summing to 21 min.", "Together these used 11 vCPU-hours.", "These runs were for 7 cuts of its faces together."]}}